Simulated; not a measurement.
{"formula": "LaMoF6", "space_group": "C2/m", "property": "magnetic ordering temperature, exchange couplings and magnons", "method": {"name": "r²SCAN+U (U = 2.7 eV on Mo) fit to collinear orders' energies, with a classical Monte Carlo", "program": "The DFT code and UppASD 6.0.2", "known_error": "On oxides and fluorides with a U it was mostly too low, and came within a quarter of the measured ordering temperature for 7 of 9 in our first test but only 1 of 11 in a second, where it gave 0.1 to 2 times the measured one, and it was far too high for a ferromagnetic iodide."}, "notes": ["These values belong to the calculated collinear order, which may well not be the real one, and another order would have others.", "The couplings are from the energies of collinear orders, with the relaxed crystal held. 20 runs were made, in cells of up to 32 atoms. The k-meshes have 24 to 48 points.", "The Curie–Weiss temperature is much rougher than an ordering temperature, and can have the wrong sign where couplings compete.", "A coupling's neighbours are the number of such pairs that an atom of its first site has, on average.", "With the same couplings, quantum spins S would have mean-field and Curie–Weiss temperatures (S + 1)/S times as large as these classical ones.", "With a U the couplings and magnons may still be too strong. Classical spins order too low, which can hide that in the temperature.", "The remaining notes are on the crystal's structure and ground state.", "The gap in r²SCAN+U may be too narrow, but a U on Mo or W can also open a gap in a crystal that is really a metal.", "r²SCAN+U can choose the wrong magnetic order, or give one to a crystal that really has none."], "caution": "The crystal's structure or ground state is in some doubt; see the notes after the results.", "values": {"curie_temperature_K": 1.4, "mean_field_temperature_K": 1.9, "curie_weiss_temperature_K": 1.9, "model_keeps_the_order": true, "magnon_bandwidth_meV": 0.61, "spin_wave_stiffness_meV_Å2": 1.3, "exchange_stiffness_pJ_per_m": 0.01, "mean_spins_with_what_they_induce_μB": {"Mo": 3.0}, "chief_couplings": [{"pair": "Mo–Mo", "distance_Å": 4.62, "neighbours": 4, "J_meV": 0.09}, {"pair": "Mo–Mo", "distance_Å": 5.65, "neighbours": 2, "J_meV": 0.04}, {"pair": "Mo–Mo", "distance_Å": 6.66, "neighbours": 2, "J_meV": 0.01}, {"pair": "Mo–Mo", "distance_Å": 7.22, "neighbours": 2, "J_meV": 0.01}]}, "structure": {"cell": {"a": 6.661, "b": 6.4, "c": 5.652, "beta": 108.71}, "sites": [["La", "2a", 0, 0, 0], ["Mo", "2d", 0, 0.5, 0.5], ["F", "4i", 0.1828, 0, 0.4461], ["F", "8j", 0.1058, 0.2994, 0.8031]], "relaxed_in": "r²SCAN+U (U = 2.7 eV on Mo)", "starting_structure": "a calculated one from the Alexandria database"}, "ground_state": {"method": "r²SCAN+U", "program": "dft", "energy_above_hull_meV_per_atom": 89, "magnetic_order": "ferromagnetic", "kind_of_order_is_decided_in_this_method": false}, "notes_on_the_results": {"notes": ["They are fitted to E = −Σ J e·e over pairs of unit vectors, so a positive J favours parallel spins. There are 7 couplings, out to 8.1 Å, which take in those of longer bonds. Of the couplings, 3 are too small to tell from none, and taken as none. The fit misses the energies by 0.01 meV per spin, where those energies span 0.47 meV per spin.", "All of one atom's couplings add up to: Mo +0.48 meV.", "In the model this order is stable against every small turn, so no spiral, canting or other order lies lower.", "The magnons are from linear spin-wave theory without anisotropy. Their stiffness is the geometric mean of three principal values that run from 1.1 to 1.9 meV Å².", "The remaining notes are on the crystal's structure and ground state.", "The magnetic order is undecided, since the lowest states are too close to rank with confidence."]}, "run_times": {"this_property": ["r²SCAN+U single point, 8 runs (16 atoms, spin-polarised): from 18 s (48 k-points) to 29 s (40 k-points) on 4 vCPUs (AMD EPYC), summing to 3.0 min.", "r²SCAN+U single point, 12 runs (spin-polarised): from 8 s (16 atoms, 48 k-points) to 15 s (32 atoms, 24 k-points) on 16 vCPUs, summing to 2.2 min.", "UppASD, classical Heisenberg Monte Carlo temperature scan with the model's ground state and spin waves (1 spin and 5 couplings per cell, supercells of some thousands of spins): 18 s on 16 vCPUs (AMD EPYC).", "Together these used 52 vCPU-minutes."]}}